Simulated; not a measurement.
{"formula": "Cs4CdSb2Cl12", "space_group": "R-3m", "property": "infrared spectrum", "method": {"name": "r²SCAN+rVV10, from the harmonic vibrations at Γ and the Born charges, with the response to a field in r²SCAN", "program": "dft", "known_error": "In our tests of r²SCAN on 200 measured infrared and Raman lines of 41 crystals, half of the frequencies were within 1.6% and nine in ten within 7%, soft ones worst, but no intensity was compared with a measurement."}, "notes": ["By symmetry, the optical modes are 7A1g + 9Eg, seen in Raman spectra alone; 7A2u + 9Eu, seen in infrared spectra alone; and 2A1u + 2A2g, seen in neither.", "Only a few kinds of bond are examined in naming a mode's motion, so it may also stretch others.", "The lines are at their harmonic, transverse frequencies. Stability away from Γ wasn't calculated. Intensities are areas, averaged over directions and for a mole of the formula as it's written. A relative one has the largest as 100, and is null where symmetry forbids the line. Brackets give the direction of the field that is absorbed. Only the main shares of the kinetic energy are given.", "The values leave out spin–orbit coupling.", "The remaining notes are on the crystal's structure and ground state.", "The gap of a halide in r²SCAN+rVV10 is typically 25 to 35% too narrow, by our tests."], "structure": {"cell": {"a": 7.505, "c": 36.646}, "sites": [["Cs", "6c", 0, 0, 0.1237], ["Cs", "6c", 0, 0, 0.3744], ["Cd", "3a", 0, 0, 0], ["Sb", "6c", 0, 0, 0.2446], ["Cl", "18h", 0.1601, 0.8399, 0.2071], ["Cl", "18h", 0.1621, 0.8379, 0.9586]], "relaxed_in": "r²SCAN+rVV10", "starting_structure": "a calculated one from the Open Quantum Materials Database"}, "values": {"infrared_active_lines": 16, "strongest_line_cm-1": 212, "its_intensity_km_per_mol": 1690, "total_intensity_km_per_mol": 3742, "highest_polar_longitudinal_frequency_cm-1": 302, "lines": [{"frequency_cm-1": 26, "symmetry": "A2g", "relative_intensity": null, "raman_active": false, "kinetic_energy": "Cl 100%"}, {"frequency_cm-1": 30, "symmetry": "Eg", "relative_intensity": null, "raman_active": true, "kinetic_energy": "Cl 63%, Cs 34%"}, {"frequency_cm-1": 39, "symmetry": "Eg", "relative_intensity": null, "raman_active": true, "kinetic_energy": "Cl 58%, Cs 32%"}, {"frequency_cm-1": 40, "symmetry": "Eu (⊥ c)", "relative_intensity": 0, "raman_active": false, "kinetic_energy": "Cs 81%, Cl 17%"}, {"frequency_cm-1": 41, "symmetry": "A1g", "relative_intensity": null, "raman_active": true, "kinetic_energy": "Cs 98%"}, {"frequency_cm-1": 44, "symmetry": "A2u (∥ c)", "relative_intensity": 0, "raman_active": false, "kinetic_energy": "Cs 81%"}, {"frequency_cm-1": 46, "symmetry": "Eg", "relative_intensity": null, "raman_active": true, "kinetic_energy": "Cs 99%"}, {"frequency_cm-1": 50, "symmetry": "A1g", "relative_intensity": null, "raman_active": true, "kinetic_energy": "Cs 91%"}, {"frequency_cm-1": 54, "symmetry": "Eu (⊥ c)", "relative_intensity": 6, "raman_active": false, "kinetic_energy": "Cs 58%, Sb 16%, Cl 16%"}, {"frequency_cm-1": 60, "symmetry": "A1u", "relative_intensity": null, "raman_active": false, "kinetic_energy": "Cl 100%"}, {"frequency_cm-1": 60, "symmetry": "Eg", "relative_intensity": null, "raman_active": true, "kinetic_energy": "Cl 54%, Cs 32%"}, {"frequency_cm-1": 62, "symmetry": "A2u (∥ c)", "relative_intensity": 4, "raman_active": false, "kinetic_energy": "Cs 74%"}, {"frequency_cm-1": 64, "symmetry": "Eu (⊥ c)", "relative_intensity": 2, "raman_active": false, "kinetic_energy": "Cl 80%, Cs 18%"}, {"frequency_cm-1": 69, "symmetry": "A2g", "relative_intensity": null, "raman_active": false, "kinetic_energy": "Cl 100%"}, {"frequency_cm-1": 78, "symmetry": "A1g", "relative_intensity": null, "raman_active": true, "kinetic_energy": "Sb 47%, Cl 45%"}, {"frequency_cm-1": 82, "symmetry": "A1u", "relative_intensity": null, "raman_active": false, "kinetic_energy": "Cl 100%"}, {"frequency_cm-1": 85, "symmetry": "Eu (⊥ c)", "relative_intensity": 0, "raman_active": false, "kinetic_energy": "Cl 99%"}, {"frequency_cm-1": 88, "symmetry": "Eg", "relative_intensity": null, "raman_active": true, "kinetic_energy": "Cl 68%, Sb 31%"}, {"frequency_cm-1": 98, "symmetry": "Eu (⊥ c)", "relative_intensity": 20, "raman_active": false, "kinetic_energy": "Cl 77%"}, {"frequency_cm-1": 105, "symmetry": "A2u (∥ c)", "relative_intensity": 3, "raman_active": false, "kinetic_energy": "Cl 62%, Sb 20%, Cd 18%"}, {"frequency_cm-1": 108, "symmetry": "A2u (∥ c)", "relative_intensity": 9, "raman_active": false, "kinetic_energy": "Cl 59%, Cd 38%"}, {"frequency_cm-1": 109, "symmetry": "Eg", "relative_intensity": null, "raman_active": true, "kinetic_energy": "Cl 96%"}, {"frequency_cm-1": 111, "symmetry": "Eu (⊥ c)", "relative_intensity": 0, "raman_active": false, "kinetic_energy": "Cl 61%, Cd 32%"}, {"frequency_cm-1": 121, "symmetry": "A1g", "relative_intensity": null, "raman_active": true, "kinetic_energy": "Cl 97%"}, {"frequency_cm-1": 125, "symmetry": "Eg", "relative_intensity": null, "raman_active": true, "kinetic_energy": "Cl 99%"}, {"frequency_cm-1": 128, "symmetry": "Eu (⊥ c)", "relative_intensity": 0, "raman_active": false, "kinetic_energy": "Cl 53%, Cd 23%, Sb 23%"}, {"frequency_cm-1": 140, "symmetry": "A1g", "relative_intensity": null, "raman_active": true, "kinetic_energy": "Cl 80%, Sb 20%"}, {"frequency_cm-1": 144, "symmetry": "A2u (∥ c)", "relative_intensity": 0, "raman_active": false, "kinetic_energy": "Cl 63%, Sb 21%, Cd 15%"}, {"frequency_cm-1": 160, "symmetry": "Eg", "relative_intensity": null, "raman_active": true, "kinetic_energy": "Cl 80%, Sb 20%", "motion": "stretches Sb–Cl"}, {"frequency_cm-1": 212, "symmetry": "Eu (⊥ c)", "relative_intensity": 100, "raman_active": false, "kinetic_energy": "Cl 82%", "motion": "stretches Sb–Cl and Cd–Cl"}, {"frequency_cm-1": 220, "symmetry": "A2u (∥ c)", "relative_intensity": 55, "raman_active": false, "kinetic_energy": "Cl 78%", "motion": "stretches Sb–Cl and Cd–Cl"}, {"frequency_cm-1": 253, "symmetry": "Eg", "relative_intensity": null, "raman_active": true, "kinetic_energy": "Cl 83%, Sb 17%", "motion": "stretches Sb–Cl"}, {"frequency_cm-1": 266, "symmetry": "Eu (⊥ c)", "relative_intensity": 17, "raman_active": false, "kinetic_energy": "Cl 82%, Sb 16%", "motion": "stretches Sb–Cl"}, {"frequency_cm-1": 276, "symmetry": "A1g", "relative_intensity": null, "raman_active": true, "kinetic_energy": "Cl 92%", "motion": "stretches Sb–Cl and Cd–Cl"}, {"frequency_cm-1": 297, "symmetry": "A2u (∥ c)", "relative_intensity": 2, "raman_active": false, "kinetic_energy": "Cl 88%", "motion": "stretches Sb–Cl"}, {"frequency_cm-1": 304, "symmetry": "A1g", "relative_intensity": null, "raman_active": true, "kinetic_energy": "Cl 84%, Sb 16%", "motion": "stretches Sb–Cl"}]}, "ground_state": {"method": "r²SCAN+rVV10", "program": "dft", "energy_above_hull_meV_per_atom": 0, "magnetic_order": "none"}, "notes_on_the_results": {"notes": ["The Born charges, as means over directions and each element's atoms, are 1.31 for Cs, 3.04 for Cd, 3.97 for Sb and −1.35 for Cl. A line's dipole needn't follow from the mean Born charges, since their principal values run from −2.80 to −0.60 for Cl."]}, "run_times": {"this_property": ["r²SCAN+rVV10 finite-difference Γ-point phonons with their ground state (19 atoms, 32 k-points): 87 s on 16 vCPUs (AMD EPYC).", "r²SCAN DFPT permittivity and Born charges with their ground state (19 atoms, 32 k-points, further k-points of its own for the field's response): 38 s on 16 vCPUs (AMD EPYC).", "Together these used 33 vCPU-minutes."]}}